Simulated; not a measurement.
{"material": "ZrO2 with Y on 6.25% of the cation sites, Ga on 6.25% of the cation sites and compensating vacancies on 3.12% of the O sites, stress-free", "wanted": "its permittivity, stiffness and piezoelectric constants", "series": ["ZrO2 with 2 X on cation sites, 2 Ga on cation sites and 2 anion vacancies, in a cell of 32 formula units, stress-free: the element X changes", "ZrO2 with 2 Y on cation sites, 2 X on cation sites and 2 anion vacancies, in a cell of 32 formula units, stress-free: the element X changes", "Fluorite oxides with 2 Y on cation sites, 2 Ga on cation sites and 2 anion vacancies, in a cell of 32 formula units, stress-free: the host changes", "ZrO2 with n Y on cation sites, n Ga on cation sites and n anion vacancies, in a cell of 32 formula units, stress-free: the number n changes"], "method": "Plane-wave PAW DFT in our DFT code, at 0 K, in a neutral periodic cell of 32 formula units, Zr28Y2Ga2O62, with a smooth cutoff centred at 570 eV (510 in HSE06). Structures were searched with the learned potential PET-MAD, and relaxed on the forces of r²SCAN+rVV10. The cations are in one fixed quasi-random arrangement. Vacancies and guest anions are on the lowest sites that a search of each stress-free phase found. The search for the tetragonal phase leans against forms in which Hf and Zr lose their eighth bond, so such a form can lie lower. The cell's edges are relaxed and its angles held, but for the monoclinic one. Values in r²SCAN, PBEsol, LDA and HSE06 are each relaxed again in that functional, on its own lattice. Gaps are between the last filled and the first empty level on four k-points that include Γ, after a search for lower electronic states. Optical permittivities and Born charges are by perturbation theory, on k-points that our DFT code refines. The ions' harmonic response, the stiffness and the Berry phases are by finite differences on the k-point (¼, ¼, ¼), and in HSE06 on those four points.", "definitions": "Permittivities are relative and at fixed strain, stiffnesses are at fixed field, and piezoelectric constants are the proper ones. All are those of one domain, with no part from moving walls, hopping defects or a change of phase. Axes 1, 2 and 3 are x, y and z, which lie along or near each cell's a, b and c. In the polar phase a is the long axis, and c points along the polarisation as counted from the fluorite structure. The tetragonal phase has a cell like the fluorite's, and its fourfold axis is that of its largest shift, which is usually a. d33f is along c, with the plane across it clamped. A mean is a third of the trace. The effective polar frequency is that at which one vibration with all the Born charges' strength would give the ions' part of the permittivity. The shifts are means along axis 3, for a field or a strain along it, and linearity is tested only there. Coordinations are Hoppe's effective ones.", "known_errors": ["Mean errors of r²SCAN+rVV10 against measurements at room temperature, with marks that were set beforehand: monoclinic and polar fluorites' static permittivity, 17% on 4 values (mark 25%); bulk yttria-stabilised zirconia's static permittivity, 21% on 4 values (mark 20%) and 44% on 1 change with doping, which misses; doped tetragonal and cubic films' static permittivity, 41% on 6 values (mark 25%), which misses; yttria-stabilised zirconia's optical permittivity, 9% on 1 value (mark 10%).", "For HfO2 and its alloys alone, the sizes were off by these amounts: static permittivity −31 to +145% (8 values).", "For ZrO2 and its alloys alone, the sizes were off by these amounts: static permittivity −11 to +27% (6 values); optical permittivity +9% (1 value).", "Laboratories differ by up to about half on these permittivities. Stiffnesses, piezoelectric constants, strained films and uncompensated vacancies weren't checked against measurements.", "Against denser k-meshes, in one or two doped cells, the semilocal permittivities, stiffnesses and e33 moved by 0.2% at most, and the shears' e by under 2%, but the one k-point splits tetragonal HfO2's two equal principal values by up to 6%.", "In 16 polar cells VASP, along our DFT code's patterns of shifts, differed on average by 2.9% in the ions' part of ε33, 3.7% in e33 and 0.6% in C33.", "In 3 doped hafnias, the standard deviation between two or three quasi-random arrangements was 0 to 2% in the monoclinic phase's mean static permittivity, 1 to 5% in the polar one's, 18 to 39% in the tetragonal one's and 7 to 43% in e33.", "In 5 doped zirconias, the standard deviation between two or three quasi-random arrangements was 0 to 1% in the monoclinic phase's mean static permittivity, 1 to 10% in the polar one's, 2 to 7% in the tetragonal one's and 3 to 32% in e33."], "doubts": ["Some of these results are doubtful; see the notes after them."], "phases": {"polar orthorhombic (Pca2₁)": {"mean_static_permittivity": {"r²SCAN+rVV10": 36.0, "r²SCAN": 33.2, "PBEsol": 32.8, "HSE06": 29.6}, "static_permittivity_11_22_33": {"r²SCAN+rVV10": [20.8, 27.4, 59.9], "r²SCAN": [21.2, 28.3, 50.1], "PBEsol": [22.1, 28.9, 47.5], "HSE06": [20.5, 26.9, 41.4]}, "mean_optical_permittivity": {"r²SCAN+rVV10": 4.89, "r²SCAN": 4.87, "PBEsol": 5.33, "HSE06": 4.53}, "e33_C_per_m2": {"r²SCAN+rVV10": -2.16, "r²SCAN": -1.71, "PBEsol": -1.61, "HSE06": -1.28}, "e31_C_per_m2": {"r²SCAN+rVV10": 1.33, "r²SCAN": -0.12, "PBEsol": 0.54, "HSE06": -0.49}, "e32_C_per_m2": {"r²SCAN+rVV10": -1.76, "r²SCAN": -1.63, "PBEsol": -1.33, "HSE06": -1.31}, "e15_C_per_m2": {"r²SCAN+rVV10": 0.01, "r²SCAN": -0.03, "PBEsol": 0.01, "HSE06": -0.04}, "e24_C_per_m2": {"r²SCAN+rVV10": 0.93, "r²SCAN": 0.86, "PBEsol": 0.89, "HSE06": 0.75}, "d33_pm_per_V": {"r²SCAN+rVV10": -7.3, "r²SCAN": -4.4, "PBEsol": -5.0, "HSE06": -2.8}, "d31_pm_per_V": {"r²SCAN+rVV10": 9.3, "r²SCAN": 2.1, "PBEsol": 5.1, "HSE06": -0.1}, "d32_pm_per_V": {"r²SCAN+rVV10": -5.7, "r²SCAN": -3.8, "PBEsol": -3.8, "HSE06": -2.6}, "d15_pm_per_V": {"r²SCAN+rVV10": -0.2, "r²SCAN": -1.1, "PBEsol": -0.1, "HSE06": -1.2}, "d24_pm_per_V": {"r²SCAN+rVV10": 14.6, "r²SCAN": 13.4, "PBEsol": 14.4, "HSE06": 10.8}, "d33f_pm_per_V": {"r²SCAN+rVV10": -6.34, "r²SCAN": -5.01, "PBEsol": -4.73, "HSE06": -3.59}, "C11_C22_C33_GPa": {"r²SCAN+rVV10": [307, 385, 377], "r²SCAN": [302, 379, 374], "PBEsol": [306, 371, 364], "HSE06": [304, 390, 386]}, "C23_C13_C12_GPa": {"r²SCAN+rVV10": [130, 116, 138], "r²SCAN": [127, 103, 126], "PBEsol": [129, 114, 134], "HSE06": [129, 99, 123]}, "C44_C55_C66_GPa": {"r²SCAN+rVV10": [63, 58, 93], "r²SCAN": [64, 53, 89], "PBEsol": [62, 56, 90], "HSE06": [68, 53, 90]}, "Hill_bulk_and_shear_moduli_GPa": {"r²SCAN+rVV10": [202, 84], "r²SCAN": [194, 83], "PBEsol": [197, 82], "HSE06": [195, 85]}, "gap_eV": {"r²SCAN+rVV10": 4.02, "r²SCAN": 4.05, "PBEsol": 3.56, "HSE06": 5.21}, "lattice_constants_A": {"r²SCAN+rVV10": [5.253, 5.082, 5.094], "r²SCAN": [5.27, 5.092, 5.107], "PBEsol": [5.24, 5.073, 5.084], "HSE06": [5.255, 5.077, 5.093]}, "no_value": {"LDA": "It relaxed to a structure nearer to the tetragonal phase. It ended 0.20 Å rms from the pure tetragonal phase, with 0 atoms over 0.7 Å from its sites, and 17% of the way to the polar phase."}, "what_explains_them_in_r²SCAN+rVV10": {"volume_per_cation_site_A3": 34.0, "density_g_per_cm3": 5.897, "by_element": {"Y": {"coordination": 6.8, "bond_A": 2.282, "bader_charge_e": 2.26, "mean_born_charge_e": 4.0, "shift_against_O_pm_per_MV_per_cm": 9.94, "shift_against_O_pm_per_percent_of_strain": -1.85}, "Zr": {"coordination": 6.5, "bond_A": 2.136, "bader_charge_e": 2.68, "mean_born_charge_e": 5.3, "shift_against_O_pm_per_MV_per_cm": 12.34, "shift_against_O_pm_per_percent_of_strain": -1.39}, "Ga": {"coordination": 5.0, "bond_A": 1.968, "bader_charge_e": 2.0, "mean_born_charge_e": 3.48, "shift_against_O_pm_per_MV_per_cm": 8.93, "shift_against_O_pm_per_percent_of_strain": -2.28}, "O": {"coordination": 3.3, "bond_A": 2.131, "bader_charge_e": -1.35, "mean_born_charge_e": -2.64}}, "largest_shear_stress_that_the_held_shape_leaves_GPa": 0.3, "anions'_mean_polar_shift_A": 0.225, "vacancies'_and_guest_anions'_sites": [{"what": "anion vacancy", "bonded_sites": ["Ga", "Zr", "Zr", "Zr"], "nearest_dopant_A": 2.2, "nearest_vacancy_A": 5.2}, {"what": "anion vacancy", "bonded_sites": ["Ga", "Zr", "Zr"], "nearest_dopant_A": 2.1, "nearest_vacancy_A": 5.2}], "effective_polar_frequency_per_cm": 237, "ions'_part_of_the_permittivity_33": {"linear": 55.0, "between fields of ±1 MV/cm": 244.2}, "with_the_ions_clamped": {"e33_C_per_m2": 0.56, "C33_GPa": 426}, "ions'_part_of_e33_C_per_m2": {"linear": -2.72, "between strains of ±0.5%": -2.71}}}, "tetragonal (P4₂/nmc)": {"mean_static_permittivity": {"r²SCAN+rVV10": 30.6, "r²SCAN": 32.0, "PBEsol": 32.9, "LDA": 30.2, "HSE06": 31.2}, "static_permittivity's_principal_values": {"r²SCAN+rVV10": [27.3, 29.1, 35.5], "r²SCAN": [28.7, 30.5, 36.9], "PBEsol": [28.9, 31.0, 38.7], "LDA": [26.5, 28.4, 35.5], "HSE06": [28.1, 30.1, 35.5]}, "mean_optical_permittivity": {"r²SCAN+rVV10": 4.95, "r²SCAN": 4.93, "PBEsol": 5.41, "LDA": 5.39, "HSE06": 4.6}, "Hill_bulk_and_shear_moduli_GPa": {"r²SCAN+rVV10": [212, 75]}, "gap_eV": {"r²SCAN+rVV10": 4.4, "r²SCAN": 4.41, "PBEsol": 3.9, "LDA": 3.92, "HSE06": 5.59}, "lattice_constants_A": {"r²SCAN+rVV10": [5.129, 5.126, 5.088], "r²SCAN": [5.142, 5.141, 5.099], "PBEsol": [5.115, 5.113, 5.076], "LDA": [5.072, 5.07, 5.038], "HSE06": [5.125, 5.122, 5.083]}, "share_of_Hf_and_Zr_with_eight_bonds_of_those_that_vacancies_allow": {"r²SCAN+rVV10": 0.9, "r²SCAN": 0.86, "PBEsol": 0.9, "LDA": 0.9, "HSE06": 0.86}, "what_explains_them_in_r²SCAN+rVV10": {"volume_per_cation_site_A3": 33.44, "density_g_per_cm3": 5.995, "by_element": {"Y": {"coordination": 7.8, "bond_A": 2.324, "bader_charge_e": 2.27, "mean_born_charge_e": 3.98, "shift_against_O_pm_per_MV_per_cm": 0.79}, "Zr": {"coordination": 6.7, "bond_A": 2.149, "bader_charge_e": 2.69, "mean_born_charge_e": 5.35, "shift_against_O_pm_per_MV_per_cm": 1.24}, "Ga": {"coordination": 4.1, "bond_A": 1.894, "bader_charge_e": 1.99, "mean_born_charge_e": 3.27, "shift_against_O_pm_per_MV_per_cm": 1.24}, "O": {"coordination": 3.3, "bond_A": 2.143, "bader_charge_e": -1.35, "mean_born_charge_e": -2.65}}, "largest_shear_stress_that_the_held_shape_leaves_GPa": 0.8, "anions'_mean_tetragonal_shift_along_a_b_c_A": [0.17, 0.15, 0.01], "vacancies'_and_guest_anions'_sites": [{"what": "anion vacancy", "bonded_sites": ["Zr", "Zr", "Zr", "Zr"], "nearest_dopant_A": 4.0, "nearest_vacancy_A": 5.7}, {"what": "anion vacancy", "bonded_sites": ["Zr", "Zr", "Zr", "Zr"], "nearest_dopant_A": 4.2, "nearest_vacancy_A": 5.7}], "effective_polar_frequency_per_cm": 262, "ions'_part_of_the_permittivity_33": {"linear": 30.3, "between fields of ±1 MV/cm": 30.3}}}, "monoclinic (P2₁/c)": {"mean_static_permittivity": {"r²SCAN+rVV10": 19.3, "r²SCAN": 19.5, "PBEsol": 19.9, "LDA": 19.1, "HSE06": 18.7}, "static_permittivity's_principal_values": {"r²SCAN+rVV10": [16.7, 19.8, 21.4], "r²SCAN": [16.7, 20.1, 21.6], "PBEsol": [17.1, 20.5, 22.2], "LDA": [16.5, 19.6, 21.2], "HSE06": [16.3, 19.2, 20.6]}, "mean_optical_permittivity": {"r²SCAN+rVV10": 4.73, "r²SCAN": 4.69, "PBEsol": 5.12, "LDA": 5.12, "HSE06": 4.36}, "Hill_bulk_and_shear_moduli_GPa": {"r²SCAN+rVV10": [155, 83]}, "gap_eV": {"r²SCAN+rVV10": 4.14, "r²SCAN": 4.12, "PBEsol": 3.62, "LDA": 3.66, "HSE06": 5.24}, "lattice_constants_A": {"r²SCAN+rVV10": [5.286, 5.158, 5.212], "r²SCAN": [5.321, 5.183, 5.215], "PBEsol": [5.292, 5.16, 5.199], "LDA": [5.233, 5.114, 5.166], "HSE06": [5.316, 5.18, 5.192]}, "what_explains_them_in_r²SCAN+rVV10": {"angles_deg": [90.0, 90.0, 98.9], "volume_per_cation_site_A3": 35.11, "density_g_per_cm3": 5.71, "by_element": {"Y": {"coordination": 6.7, "bond_A": 2.266, "bader_charge_e": 2.24, "mean_born_charge_e": 3.93, "shift_against_O_pm_per_MV_per_cm": 0.5}, "Zr": {"coordination": 6.5, "bond_A": 2.134, "bader_charge_e": 2.68, "mean_born_charge_e": 5.23, "shift_against_O_pm_per_MV_per_cm": 0.59}, "Ga": {"coordination": 5.3, "bond_A": 1.974, "bader_charge_e": 2.0, "mean_born_charge_e": 3.5, "shift_against_O_pm_per_MV_per_cm": 0.6}, "O": {"coordination": 3.3, "bond_A": 2.129, "bader_charge_e": -1.35, "mean_born_charge_e": -2.6}}, "largest_shear_stress_that_the_held_shape_leaves_GPa": 1.2, "vacancies'_and_guest_anions'_sites": [{"what": "anion vacancy", "bonded_sites": ["Ga", "Zr", "Zr"], "nearest_dopant_A": 2.0, "nearest_vacancy_A": 2.9}, {"what": "anion vacancy", "bonded_sites": ["Ga", "Zr", "Zr"], "nearest_dopant_A": 2.1, "nearest_vacancy_A": 2.9}], "effective_polar_frequency_per_cm": 340, "ions'_part_of_the_permittivity_33": {"linear": 15.0, "between fields of ±1 MV/cm": 15.0}}}}, "changes": {"from": "ZrO2, stress-free", "the polar phase's mean static permittivity": {"r²SCAN+rVV10": 11.0, "r²SCAN": 7.4, "PBEsol": 6.4, "HSE06": 4.8, "methods_agree_on_the_sign": "yes"}, "the polar phase's e33, in C/m²": {"r²SCAN+rVV10": -0.5, "r²SCAN": -0.23, "PBEsol": -0.05, "HSE06": 0.13, "methods_agree_on_the_sign": "no"}, "the polar phase's d33 with its plane clamped, in pm/V": {"r²SCAN+rVV10": -1.91, "r²SCAN": -1.11, "PBEsol": -0.44, "HSE06": -0.03, "methods_agree_on_the_sign": "too close to tell"}, "the tetragonal phase's mean static permittivity": {"r²SCAN+rVV10": -18.1, "r²SCAN": -24.8, "PBEsol": -18.6, "LDA": -10.0, "HSE06": -21.1, "methods_agree_on_the_sign": "yes"}, "the monoclinic phase's mean static permittivity": {"r²SCAN+rVV10": -0.5, "r²SCAN": -0.6, "PBEsol": -0.7, "LDA": -0.4, "HSE06": -0.5, "methods_agree_on_the_sign": "yes"}}, "r²SCAN+rVV10_structure_of_the_polar_phase": {"cell_A": [[10.506, 0.0, 0.0], [0.0, 10.163, 0.0], [0.0, 0.0, 10.189]], "fractional_positions": {"Y": "0.9958 0.9974 0.9984; 0.4947 0.4943 0.4899", "Zr": "0.9861 0.9975 0.5010; 0.0142 0.7588 0.7492; 0.0165 0.7544 0.2515; 0.9816 0.4943 0.9992; 0.9844 0.4993 0.4983; 0.0116 0.2631 0.7528; 0.0123 0.2579 0.2562; 0.7628 0.9976 0.7548; 0.7728 0.9752 0.2403; 0.7381 0.7505 0.9908; 0.7349 0.7609 0.5048; 0.7587 0.4859 0.2411; 0.7440 0.2475 0.9970; 0.7431 0.2727 0.5190; 0.4914 0.9952 0.0103; 0.4843 0.9903 0.4976; 0.5161 0.7566 0.7498; 0.5168 0.7575 0.2487; 0.4778 0.4964 0.0048; 0.4905 0.2329 0.7239; 0.2646 0.9870 0.7593; 0.2622 0.9964 0.2511; 0.2365 0.7555 0.9995; 0.2350 0.7603 0.5028; 0.2695 0.4935 0.7500; 0.2616 0.4904 0.2541; 0.2359 0.2589 0.0063; 0.2345 0.2642 0.5055", "Ga": "0.7787 0.5070 0.7428; 0.4931 0.2505 0.2458", "O": "0.8633 0.8613 0.8697; 0.8848 0.8686 0.6255; 0.8678 0.8545 0.3755; 0.8830 0.8523 0.1280; 0.9315 0.5988 0.8257; 0.8173 0.5976 0.5789; 0.9267 0.5902 0.3202; 0.8205 0.5944 0.0786; 0.8442 0.3771 0.8724; 0.8915 0.3662 0.6256; 0.8577 0.3648 0.3788; 0.8869 0.3554 0.1253; 0.9060 0.1199 0.8395; 0.8212 0.1057 0.5870; 0.9029 0.1060 0.3404; 0.8262 0.0988 0.0921; 0.6157 0.8919 0.8730; 0.6357 0.9049 0.6239; 0.6199 0.9011 0.3695; 0.6404 0.8851 0.1189; 0.6796 0.6430 0.8248; 0.5682 0.6768 0.5734; 0.6747 0.6433 0.3347; 0.5691 0.6581 0.0757; 0.6429 0.3911 0.6522; 0.6180 0.3472 0.3476; 0.6411 0.4015 0.0739; 0.6572 0.1668 0.8343; 0.5780 0.1598 0.5571; 0.5826 0.1478 0.1137; 0.3678 0.8525 0.8778; 0.3840 0.8647 0.6273; 0.3642 0.8630 0.3765; 0.3909 0.8590 0.1268; 0.4350 0.5896 0.8268; 0.3179 0.6018 0.5809; 0.4262 0.5967 0.3091; 0.3160 0.5865 0.0716; 0.3770 0.3529 0.8756; 0.3805 0.3625 0.6243; 0.3531 0.3597 0.3756; 0.3885 0.3529 0.1314; 0.4250 0.0878 0.8388; 0.3393 0.1134 0.6025; 0.4290 0.1010 0.3317; 0.3259 0.0945 0.0804; 0.1213 0.8835 0.8700; 0.1377 0.8995 0.6223; 0.1103 0.8943 0.3737; 0.1448 0.8843 0.1286; 0.1811 0.6534 0.8233; 0.0641 0.6659 0.5713; 0.1779 0.6549 0.3305; 0.0679 0.6574 0.0727; 0.1140 0.3889 0.8777; 0.1353 0.3990 0.6260; 0.1090 0.3902 0.3774; 0.1344 0.3962 0.1264; 0.1694 0.1472 0.8422; 0.0720 0.1569 0.5888; 0.1699 0.1471 0.3469; 0.0864 0.1577 0.1022"}}, "notes_on_the_results": {"doubts": ["In r²SCAN and HSE06 the polar cell lies 25 to 26% of the way from the pure phase to the tetragonal phase, so its piezoelectric constants can be far from an undistorted one's.", "The polar phase's ions don't respond linearly to fields of ±1 MV/cm in r²SCAN+rVV10, so its linear values may hold only for much smaller ones.", "The methods disagree widely on the polar phase's e33, in C/m²: from -2.16 to -1.28."]}, "run_times": ["one phase's search with PET-MAD, and its r²SCAN+rVV10 relaxations in our DFT code, 6 runs (94 atoms): 765 to 4,820 s each on 8 vCPUs (AMD EPYC).", "r²SCAN+rVV10 relaxations and responses to fields and strains, for 3 phases, in our DFT code (94 atoms): 1,832 s on 16 vCPUs (AMD EPYC).", "the phases relaxed again in r²SCAN, in our DFT code, with steps from PET-MAD (94 atoms): 177 s on 8 vCPUs (AMD EPYC).", "r²SCAN relaxations and responses to fields and strains, for 3 phases, in our DFT code (94 atoms): 899 s on 16 vCPUs (AMD EPYC).", "the phases relaxed again in PBEsol, in our DFT code, with steps from PET-MAD (94 atoms): 108 s on 8 vCPUs (AMD EPYC).", "PBEsol relaxations and responses to fields and strains, for 3 phases, in our DFT code (94 atoms): 696 s on 16 vCPUs (AMD EPYC).", "the phases relaxed again in LDA, in our DFT code, with steps from PET-MAD (94 atoms): 159 s on 8 vCPUs (AMD EPYC).", "LDA relaxations and responses to fields and strains, for 2 phases, in our DFT code (94 atoms): 400 s on 16 vCPUs (AMD EPYC).", "HSE06 relaxations and responses to fields and strains, for 3 phases, in our DFT code (94 atoms): 318 s on one H200."]}